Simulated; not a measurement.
{"formula": "MgAl2C2", "space_group": "P-3m1", "property": "point defect", "of": {"defect": "Mg vacancy"}, "method": {"name": "HSE06 supercell at one k-point, with the atoms held where r²SCAN left them after a search in PBEsol, and corrected for its size", "program": "VASP 6.6.1, with our DFT code for the band gap and the permittivities, and pydefect 0.10.1 for the correction", "known_error": "This sort of defect wasn't checked systematically, but donors' levels deeper than 0.1 eV were 0.3 eV from measured ones on average, and anion vacancies' 0.5 eV."}, "notes": ["Charges from +2 to −2 were calculated, in a supercell of 90 atoms whose images lie 10.1 Å apart. There, at one mean-value k-point, away from Γ, VASP relaxed 16 defect structures with PBEsol, and then, with r²SCAN, the best at each charge that the defect held. A relaxation stops, often at its first step in the second functional, once it is predicted to gain under 4 meV more in the first or 8 meV in the second, and that gain is counted. One that runs out of steps may have up to 50 meV left. The size correction (after Kumagai and Oba) uses a static permittivity of 15 to 30 by axis.", "At a charge of 0 or above, the vacancy's holes can bond the anions around it in many ways. So further starting structures brought those anions together, or moved one towards the empty site. The most promising new structures, if any, were also relaxed in r²SCAN, and count where it finds them clearly lower. A still lower one isn't ruled out.", "The remaining notes are on the crystal's structure and ground state.", "The gap in r²SCAN is typically 20 to 30% too narrow, by our tests."], "caution": "Some of these results are doubtful; see the notes after them.", "values": {"host_band_gap_eV": 2.49, "stable_charges": [0, -1, -2], "further_charges_may_be_stable": true, "transition_levels": [{"charges": "0/-1", "above_valence_band_eV": 0.02, "below_conduction_band_eV": 2.47, "kind": "shallow acceptor"}, {"charges": "-1/-2", "above_valence_band_eV": 0.09, "below_conduction_band_eV": 2.4, "kind": "shallow acceptor"}]}, "structure": {"cell": {"a": 3.373, "c": 5.785}, "sites": [["Mg", "1a", 0, 0, 0], ["Al", "2d", "1/3", "2/3", 0.3506], ["C", "2d", "1/3", "2/3", 0.7296]], "relaxed_in": "r²SCAN", "starting_structure": "a measured one from the Crystallography Open Database"}, "ground_state": {"method": "r²SCAN", "program": "our DFT code", "energy_above_hull_meV_per_atom": 0, "magnetic_order": "none"}, "notes_on_the_results": {"notes": ["VASP then ran HSE06 on two of the defect's structures and on the perfect cell, with the atoms held. Those are the states that were stable in r²SCAN or might become so, and the hybrid hasn't tested any other charge. The valence-band top is the perfect cell's highest level, moved by r²SCAN's step from its k-point to the true top, and the gap of 2.5 eV is HSE06's by our DFT code.", "As the Fermi level rises through the gap, the defect's charge goes from 0 to −1, then −2. (0/−1) is shallow: no deeper state of its hole was found, and a hydrogen-like model with a calculated band mass of 0.62 free-electron masses binds it by roughly 0.023 eV. (−1/−2) is shallow: no deeper state of its hole was found, and a hydrogen-like model with a calculated band mass of 0.62 free-electron masses binds it by roughly 0.093 eV. No positive state was found to be stable in the gap.", "Counting from the valence-band top, the study from r²SCAN's energies, in the same gap, has (0/−1) shallow, about 0.023 eV from the valence-band top by a hydrogen-like model; (−1/−2) shallow, about 0.093 eV from the valence-band top by a hydrogen-like model.", "At a charge of −2, its 6 nearest C (at first 2.50 Å away) move about 0.1 Å outwards, and its 6 nearest Al (at first 2.81 Å away) move about 0.15 Å inwards.", "In HSE06 some of the charge is in a band at a charge of −1, so that state is left out.", "These further numbers aren't settled. A state at a charge of −1 isn't counted, since some of the charge is in a band. If it is counted, then by HSE06's own states, at −1 and −2, (−1/−2) lies 0.28 eV above the valence-band top. The energy of so spread a hole depends on the cell. At its one k-point, the perfect crystal's highest filled level lies 0.26 eV below the valence-band top, and the hole gains up to 0.13 eV by exchange with itself.", "The study in r²SCAN has these doubts, which the hybrid hasn't tested. With the Fermi level at the valence-band top, Al on Mg's site and a distant vacancy of Al together cost 2.1 eV less, so there this vacancy may turn into such a pair.", "A shallow level's depth isn't the hybrid's own, since the model takes its mass and permittivity from the study in r²SCAN. HSE06 often makes so wide a gap too narrow, by a few tenths of an eV or, in the widest, by over 2 eV, so levels may lie further from one edge or both than is given, and one just inside the true gap may be missed."]}, "run_times": {"this_property": ["Our DFT code, r²SCAN single point (5 atoms, 196 k-points): 5 s on 4 vCPUs (AMD EPYC).", "Our DFT code, HSE06 single point with band energies (5 atoms, 196 k-points, bands at 3 k-points): 16 s on 16 vCPUs (AMD EPYC).", "Our DFT code, r²SCAN single point with band energies (5 atoms, 375 k-points, bands at 4 k-points): 3 s on 4 vCPUs (Intel Xeon 6975P-C).", "Our DFT code, r²SCAN DFPT Γ-point phonons, permittivity and Born charges with their ground state (5 atoms, 196 k-points, further k-points of its own for the field's response): 10 s on 4 vCPUs (AMD EPYC 9R45).", "pydefect, finite-size charge corrections, 18 runs: 1 to 4 s each on 4 vCPUs, summing to 43 s.", "Its runs, timed or not, include those on the perfect crystal, and the semilocal search for the defect's structures."]}}